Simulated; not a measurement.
{"formula": "Hf5Mn4Zn", "space_group": "P4/mmm", "property": "relaxed structure and formation energy", "method": {"name": "r²SCAN", "program": "our DFT code", "known_error": "On magnetic metals in our tests, it missed measured formation enthalpies by 0.08 eV per atom and volumes by 2% on average. Its competing phases and elements may have used any of our builds. Put on one zero, their energies agreed within 0.13 meV per atom in nine of ten, but about one magnetic run in fifty ended in another state."}, "notes": ["A learned potential took the relaxation's first steps, and DFT finished it. No distortion of lower symmetry was looked for, except any that an order of spins or orbitals brings, so the crystal may be unstable against one.", "The values with spin–orbit coupling rest on a further run, with no atom moved and the spins started along c. All the others leave it out. In our tests on six compounds, our DFT code and VASP differed by 0.01 eV per atom on average in the coupling's effect on the formation energy.", "The hull is built from a list of measured and predicted phases of these elements, in the same method. Most of those were relaxed by a learned potential and then loosely by DFT, which in a few left the potential's cell as it was.", "In our tests the cohesive energies of 22 transition metals missed by 0.4 eV per atom on average, and a compound carries its elements' errors in proportion.", "The states at the Fermi level are averaged over about 0.1 eV.", "A label such as Hf1 counts that element's sites, in the structure's order.", "The formation energy is relative to hcp Hf, antiferromagnetic δ-Mn (lower in r²SCAN than its usual form) and hcp Zn.", "Our list of phases has no other structure of this formula, so none was compared.", "r²SCAN can give a metal moments that are too large, or that the real one lacks, and can choose the wrong order.", "r²SCAN's large moments on Mn made several metals' volumes over 5% too large in our tests."], "caution": "Some of these results are doubtful; see the notes after them.", "values": {"formation_energy_eV_per_atom": -0.064, "energy_above_hull_meV_per_atom": 111, "cohesive_energy_eV_per_atom": 4.68, "band_gap_eV": 0.0, "states_at_fermi_level_per_eV_per_atom": 0.86, "unenhanced_sommerfeld_coefficient_mJ_per_K2_per_mol_of_atoms": 2.03, "density_g_per_cm3": 11.44, "volume_Å3_per_atom": 17.09, "magnetic_order": "ferromagnetic", "kind_of_order_is_decided_in_this_method": false, "net_moment_μB_per_formula_unit": 5.41, "formation_energy_with_spin_orbit_eV_per_atom": -0.075, "band_gap_with_spin_orbit_eV": 0.0, "states_at_fermi_level_with_spin_orbit_per_eV_per_atom": 0.81, "dimensions_of_bonding": 3, "is_polar": false, "nearest_neighbours_Å": {"Hf–Mn": 2.7, "Hf–Zn": 2.86}, "neighbours": {"Hf1": "8 Mn at 2.90 Å and 6 Hf (4 at 3.19 and 2 at 3.61 Å)", "Hf2": "8 Mn (4 at 2.73 and 4 at 2.88 Å) and 6 Hf (1 at 3.03, 4 at 3.19 and 1 at 3.61 Å)", "Hf3": "4 Mn at 2.70 Å, 4 Zn at 2.86 Å and 6 Hf (1 at 3.03, 4 at 3.19 and 1 at 3.53 Å)", "Mn1": "8 Hf (4 at 2.88 and 4 at 2.90 Å) and 4 Mn at 3.19 Å", "Mn2": "8 Hf (4 at 2.70 and 4 at 2.73 Å), 4 Mn at 3.19 Å and 1 Zn at 3.25 Å", "Zn": "8 Hf at 2.86 Å, 4 Zn at 3.19 Å and 2 Mn at 3.25 Å"}, "lowest_mixture_of_other_formulas": [{"formula": "HfMn2", "space_group": "P6_3/mmc", "share_of_atoms": 0.6, "formation_energy_eV_per_atom": -0.192, "structure_is_from": "the Materials Project"}, {"formula": "Hf2Zn", "space_group": "I4/mmm", "share_of_atoms": 0.3, "formation_energy_eV_per_atom": -0.202, "structure_is_from": "the Materials Project"}, {"formula": "Hf", "share_of_atoms": 0.1}], "energy_above_that_mixture_meV_per_atom": 111}, "structure": {"cell": {"a": 3.19, "c": 16.803}, "sites": [["Hf", "1a", 0, 0, 0], ["Hf", "2g", 0, 0, 0.2147], ["Hf", "2g", 0, 0, 0.3951], ["Mn", "2h", 0.5, 0.5, 0.1083], ["Mn", "2h", 0.5, 0.5, 0.3064], ["Zn", "1d", 0.5, 0.5, 0.5]], "relaxed_in": "r²SCAN", "before_relaxation": {"source": "a calculated one from the Alexandria database", "space_group": "P4/mmm", "cell": {"a": 3.182, "c": 16.163}, "sites": [["Hf", "1a", 0, 0, 0], ["Hf", "2g", 0, 0, 0.1966], ["Hf", "2g", 0, 0, 0.3874], ["Mn", "2h", 0.5, 0.5, 0.097], ["Mn", "2h", 0.5, 0.5, 0.2962], ["Zn", "1d", 0.5, 0.5, 0.5]]}}, "notes_on_the_results": {"notes": ["The magnetic order is undecided, since the lowest states are too close to rank with confidence."]}, "run_times": {"relaxation_and_ground_state": ["The learned potential PET-OMat, first guess at the structure, which DFT may not use (10 atoms): 7 s on 4 vCPUs (AMD EPYC).", "Our DFT code, r²SCAN single point, 3 runs (10 atoms, spin-polarised): from 49 s (288 k-points, light settings) to 11 min (50 k-points) on 4 vCPUs, summing to 14 min.", "Our DFT code, r²SCAN relaxation, 5 runs (spin-polarised): from 38 s (10 atoms, 288 k-points, 13 steps) to 2.7 min (40 atoms, 72 k-points, 8 steps) on 16 vCPUs, summing to 6.8 min.", "Our DFT code, r²SCAN single point, 11 runs (10 atoms, spin-polarised): from 48 s (432 k-points, light settings) to 1.7 min (288 k-points, light settings) on 4 vCPUs (Intel Xeon), summing to 14 min.", "Our DFT code, r²SCAN single point, 25 runs (spin-polarised): from 13 s (20 atoms, 144 k-points, light settings) to 2.7 min (40 atoms, 128 k-points) on 16 vCPUs, summing to 19 min.", "Our DFT code, r²SCAN single point with band energies (10 atoms, 512 k-points, bands at 162 k-points, spin-polarised): 36 s on 16 vCPUs (Intel Xeon).", "Our DFT code, r²SCAN single point with density of states (10 atoms, 100 k-points, 800-point k-mesh for the density of states, spin-polarised): 23 s on 16 vCPUs (Intel Xeon).", "Our DFT code, r²SCAN+SOC single point with density of states (10 atoms, 100 k-points, 800-point k-mesh for the density of states): 32 s on 16 vCPUs (AMD EPYC).", "Together these used 9.0 vCPU-hours."]}}